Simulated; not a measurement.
{"formula": "K2BiMoO4(PO4)", "space_group": "Ibca", "property": "band gap", "method": {"name": "HSE06, without phonons or spin–orbit coupling, but for the values that name the coupling", "program": "dft"}, "notes": ["HSE06's band edges were sought on its k-mesh, at points where the ground state's bands lie at or near their edges, and where its own levels pointed to a narrower gap. So a place that symmetry doesn't fix is usually taken from those bands, and is only rough.", "The change that spin–orbit coupling makes to the gap is from HSE06 made self-consistent with it.", "HSE06's band edges weren't searched for again with the coupling, so its gap with that may really be narrower.", "Coordinates of k are in the reciprocal axes of the conventional cell."], "caution": "The crystal's structure or ground state is in some doubt; see the notes after the results.", "values": {"band_gap_eV": 4.75, "gap_type": "indirect", "valence_top_at": "near k = (0.42, 0, 0)", "conduction_bottom_at": "zone-boundary point k = (0, 0, 1)", "least_direct_gap_eV": 4.87, "least_direct_gap_at": "zone-boundary point k = (0, 0, 1)", "band_gap_with_spin_orbit_eV": 4.43, "least_direct_gap_with_spin_orbit_eV": 4.55}, "structure": {"cell": {"a": 7.055, "b": 12.471, "c": 19.731}, "sites": [["K", "16f", 0.0329, 0.08, 0.1553], ["Bi", "8d", 0.25, 0.3292, 0], ["Mo", "8e", 0, 0.25, 0.3317], ["P", "8d", 0.25, 0.0724, 0], ["O", "16f", 0.0582, 0.1384, 0.7818], ["O", "16f", 0.0811, 0.15, 0.0114], ["O", "16f", 0.2032, 0.2188, 0.3825], ["O", "16f", 0.2227, 0.0005, 0.5619]], "relaxed_in": "r²SCAN", "starting_structure": "a calculated one from the Materials Project"}, "ground_state": {"method": "r²SCAN", "program": "dft", "energy_above_hull_meV_per_atom": 0, "band_gap_eV": 3.89, "band_gap_with_spin_orbit_eV": 3.63, "magnetic_order": "none"}, "notes_on_the_results": {"notes": ["The remaining notes are on the crystal's structure and ground state.", "The ground state's band edges weren't searched for again with spin–orbit coupling, so its gap with that may be too wide."], "on_the_method": {"known_error": "In our tests on 35 oxides of early transition metals to which it gave over 4 eV, HSE06's gap was always wider than the measured one, mostly an edge of absorption, by 1.0 eV on average."}}, "run_times": {"this_property": ["HSE06 single point with band energies, 2 runs (52 atoms, 9 k-points): 47 s (bands at 2 k-points) and 66 s (bands at 6 k-points) on 32 vCPUs (Intel Xeon).", "HSE06+SOC single point with band energies (52 atoms, 9 k-points, bands at 2 k-points): 6.1 min on 32 vCPUs (Intel Xeon).", "Together these used 4.2 vCPU-hours."]}}